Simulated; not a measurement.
{"material": "amorphous B₀.₈Ti₀.₂O₁.₁₆N₀.₂₉ on GaN", "family": "amorphous insulators on GaN and silicon carbide", "design": {"channel": "GaN", "host": "B", "guest": "Ti", "share": 0.2, "nitrogen": 0.2}, "what": "one cell of amorphous B₀.₈Ti₀.₂O₁.₁₆N₀.₂₉", "formula": "Ti11B44N16O64", "method": "Quenched from the melt with the learned potential PET-MAD, which also gave the vibrations, and relaxed with its cell in r²SCAN (our DFT code). The gap with vibrations is from one snapshot, so its difference from the gap at rest is noisy. A gap is at Γ. It passes over one filled level for every 20 anions, and up to as many empty ones that are spread over fewer than ten atoms. The optical permittivity is from r²SCAN in VASP.", "check_against_measurements": {"summary": "Barriers for holes were compared with 18 photoemission values from three groups, mostly of simple oxides on GaN. A change of insulator within one group's values was 0.63 eV off, against 1.03 eV for predicting no change, but among the metal oxides alone it was hardly better than predicting no change. Barriers for electrons failed the same check (1.6 eV off, no better than no change), and oxynitrides, the interface's own dipole and the other properties are unchecked.", "properties": {"barrier for holes": {"bar": "missed, with an error in a change of 0.63 eV, where 0.5 was allowed and predicting no change gives 1.03", "least_change_taken_as_resolved": "0.65 eV"}}, "failed": {"barrier for electrons": "an error in a change of 1.63 eV, against a bar of 0.50 and 1.60 for predicting no change"}}, "known_limit": "Against 12 measured cases on GaN and SiC, ten of this method's conduction edges were within about 0.8 eV, as often high as low. MgO's was about 3 eV too low, and that of an oxide of Al and Ti 1.5 eV too high. So a change in the barrier for electrons between insulators was no better than predicting none.", "caveats": ["By our own rule, a cell is partly crystallised if its cations' strongest Bragg peak is over half a perfect crystal's. Glassy ones have 0.15 to 0.4 of it, and some lie between.", "The hybrid's gaps of these glasses can miss those of real films by about 2 eV either way. Silica's is 9.9 eV against a measured 8.9 (Afanas'ev and Stesmans, 2000), and MgO's barriers on GaN are 2.3 eV for holes and 0.1 for electrons, against a measured 1.2 and 2.8 (Supardan and colleagues, 2019)."], "quench_ps": 14.4, "partly_crystallised": false, "density_g_cm3": 2.075, "optical_permittivity_zz": 2.704, "gap_ev": {"r2scan": 3.307, "hse06": 4.31, "dielectric_dependent_pbe0": 6.157, "dielectric_dependent_pbe0_with_vibrations": 6.196}, "cations": {"B": {"anions_around": 2.909, "median_bond_angstrom": 1.379}, "Ti": {"anions_around": 4.909, "median_bond_angstrom": 1.856}}, "largest_force_left_ev_angstrom": 0.04, "structure_from_learned_potential": {"lattice_angstrom": [[12.199, 0.0, 0.0], [0.0, 12.199, 0.0], [0.0, 0.0, 12.199]], "sites_fractional": [["O", 0.2134, 0.7492, 0.8196], ["O", 0.922, 0.3218, 0.408], ["B", 0.9196, 0.9113, 0.6442], ["O", 0.2201, 0.5764, 0.7261], ["O", 0.9841, 0.9931, 0.2075], ["Ti", 0.7486, 0.3825, 0.8031], ["O", 0.1765, 0.0175, 0.2485], ["B", 0.0815, 0.0607, 0.1958], ["B", 0.2432, 0.8563, 0.8095], ["O", 0.0209, 0.6485, 0.0125], ["N", 0.4028, 0.0528, 0.356], ["B", 0.6003, 0.5033, 0.472], ["B", 0.1971, 0.467, 0.701], ["Ti", 0.8353, 0.7748, 0.8059], ["N", 0.7746, 0.3837, 0.9792], ["O", 0.784, 0.1605, 0.279], ["Ti", 0.0969, 0.6596, 0.1408], ["B", 0.7497, 0.5241, 0.336], ["N", 0.6984, 0.2722, 0.6919], ["B", 0.8715, 0.5705, 0.4741], ["N", 0.6555, 0.4636, 0.372], ["O", 0.6754, 0.8006, 0.5125], ["B", 0.7985, 0.2715, 0.0104], ["O", 0.9473, 0.3287, 0.2006], ["B", 0.7748, 0.9266, 0.9933], ["N", 0.3053, 0.4187, 0.2328], ["O", 0.2995, 0.5498, 0.4335], ["N", 0.2025, 0.0116, 0.6326], ["O", 0.8256, 0.878, 0.0796], ["B", 0.0006, 0.3899, 0.7574], ["O", 0.5287, 0.181, 0.6241], ["O", 0.9888, 0.5497, 0.204], ["O", 0.8472, 0.5608, 0.5842], ["B", 0.2117, 0.465, 0.2802], ["O", 0.0382, 0.7751, 0.1992], ["O", 0.6967, 0.218, 0.0294], ["B", 0.418, 0.1533, 0.6407], ["Ti", 0.7073, 0.8708, 0.3825], ["B", 0.3833, 0.3596, 0.9577], ["B", 0.4725, 0.8447, 0.0648], ["O", 0.725, 0.0273, 0.0021], ["Ti", 0.0119, 0.2382, 0.1004], ["O", 0.1991, 0.1799, 0.9089], ["B", 0.6561, 0.1115, 0.014], ["B", 0.7081, 0.0811, 0.294], ["O", 0.8092, 0.4934, 0.2442], ["B", 0.3228, 0.326, 0.5935], ["B", 0.2773, 0.8084, 0.0594], ["B", 0.4666, 0.0443, 0.0363], ["O", 0.7406, 0.7521, 0.6918], ["B", 0.7557, 0.4938, 0.0255], ["O", 0.0511, 0.1672, 0.2408], ["Ti", 0.6092, 0.365, 0.0475], ["Ti", 0.2146, 0.0462, 0.9757], ["B", 0.3638, 0.7636, 0.4404], ["O", 0.3358, 0.2296, 0.6495], ["B", 0.5084, 0.3733, 0.808], ["O", 0.407, 0.3854, 0.8511], ["O", 0.8369, 0.8371, 0.3202], ["O", 0.5084, 0.3304, 0.3595], ["O", 0.3978, 0.8697, 0.4391], ["O", 0.3701, 0.2169, 0.2261], ["O", 0.6006, 0.3657, 0.8716], ["O", 0.7065, 0.0178, 0.387], ["O", 0.36, 0.0628, 0.0125], ["N", 0.0982, 0.4185, 0.7344], ["B", 0.2404, 0.9394, 0.2061], ["Ti", 0.5327, 0.6043, 0.1119], ["B", 0.0996, 0.0044, 0.6217], ["B", 0.7753, 0.2063, 0.642], ["O", 0.3196, 0.8891, 0.7346], ["O", 0.9545, 0.1006, 0.4357], ["Ti", 0.9224, 0.1981, 0.3279], ["B", 0.448, 0.3809, 0.4413], ["O", 0.0955, 0.315, 0.008], ["O", 0.5453, 0.1144, 0.9965], ["O", 0.1967, 0.9352, 0.8784], ["O", 0.267, 0.7345, 0.3867], ["N", 0.4818, 0.4895, 0.4764], ["O", 0.7729, 0.8767, 0.8934], ["B", 0.9166, 0.622, 0.9835], ["O", 0.3262, 0.8952, 0.2612], ["O", 0.6322, 0.0591, 0.2116], ["O", 0.4002, 0.046, 0.6601], ["O", 0.7341, 0.5079, 0.7319], ["Ti", 0.9176, 0.8682, 0.1991], ["B", 0.7443, 0.8146, 0.5984], ["B", 0.3064, 0.9852, 0.674], ["Ti", 0.9846, 0.4305, 0.3264], ["O", 0.2711, 0.4156, 0.6322], ["O", 0.4613, 0.3495, 0.037], ["O", 0.7904, 0.6055, 0.4024], ["O", 0.3648, 0.3244, 0.4865], ["B", 0.5812, 0.2688, 0.6674], ["O", 0.2831, 0.5901, 0.9072], ["O", 0.2218, 0.9023, 0.0988], ["B", 0.5822, 0.759, 0.2063], ["N", 0.2351, 0.7013, 0.0711], ["B", 0.1916, 0.2787, 0.9619], ["N", 0.6426, 0.5188, 0.0418], ["O", 0.9443, 0.8454, 0.7316], ["B", 0.3739, 0.9403, 0.3549], ["O", 0.9687, 0.5374, 0.4342], ["O", 0.9007, 0.3614, 0.7809], ["O", 0.6155, 0.357, 0.2011], ["N", 0.542, 0.7552, 0.0926], ["O", 0.5183, 0.3588, 0.6973], ["B", 0.2374, 0.6393, 0.816], ["N", 0.8477, 0.1479, 0.5967], ["B", 0.9276, 0.0864, 0.5427], ["O", 0.1297, 0.406, 0.3253], ["B", 0.3413, 0.3206, 0.2286], ["B", 0.5818, 0.9586, 0.193], ["N", 0.6063, 0.8616, 0.2582], ["N", 0.5042, 0.9522, 0.1026], ["B", 0.744, 0.5406, 0.6232], ["O", 0.6507, 0.5425, 0.5626], ["O", 0.4285, 0.6845, 0.4874], ["N", 0.8474, 0.5635, 0.0603], ["O", 0.5861, 0.6546, 0.2503], ["O", 0.3951, 0.5793, 0.0619], ["O", 0.8899, 0.2124, 0.0151], ["O", 0.8235, 0.8956, 0.5856], ["O", 0.1004, 0.0906, 0.0774], ["O", 0.8755, 0.6544, 0.8839], ["N", 0.988, 0.9993, 0.6058], ["B", 0.3864, 0.1366, 0.297], ["B", 0.8829, 0.5396, 0.1688], ["O", 0.3767, 0.8263, 0.0069], ["B", 0.3053, 0.6228, 0.0114], ["B", 0.2504, 0.6265, 0.3687], ["B", 0.4034, 0.5755, 0.473], ["O", 0.1943, 0.584, 0.2789], ["B", 0.5959, 0.3823, 0.3073], ["O", 0.2782, 0.3434, 0.9861]]}, "structure_after_r2scan": {"lattice_angstrom": [[12.226, 0.144, 0.044], [0.144, 12.368, -0.174], [0.044, -0.174, 11.911]], "sites_fractional": [["O", 0.231, 0.7433, 0.8205], ["O", 0.9182, 0.3311, 0.4127], ["B", 0.924, 0.8955, 0.6301], ["O", 0.2219, 0.565, 0.7406], ["O", 0.99, 0.9926, 0.2084], ["Ti", 0.7456, 0.3816, 0.7957], ["O", 0.177, 0.0302, 0.2529], ["B", 0.0801, 0.0658, 0.1972], ["B", 0.2519, 0.8499, 0.8082], ["O", 0.0301, 0.6315, 0.0042], ["N", 0.4009, 0.0505, 0.3749], ["B", 0.5969, 0.5113, 0.4727], ["B", 0.1975, 0.4593, 0.7081], ["Ti", 0.8451, 0.771, 0.801], ["N", 0.7718, 0.3807, 0.9714], ["O", 0.7801, 0.1684, 0.2868], ["Ti", 0.0961, 0.6565, 0.1387], ["B", 0.7474, 0.5333, 0.3344], ["N", 0.695, 0.2665, 0.6857], ["B", 0.866, 0.5793, 0.4769], ["N", 0.6553, 0.4722, 0.3704], ["O", 0.6622, 0.8129, 0.5175], ["B", 0.7934, 0.2694, 0.0026], ["O", 0.9477, 0.3371, 0.1979], ["B", 0.7765, 0.935, 0.9911], ["N", 0.3027, 0.4075, 0.2345], ["O", 0.296, 0.5504, 0.4349], ["N", 0.2064, 0.9925, 0.6166], ["O", 0.8161, 0.894, 0.0877], ["B", 0.9987, 0.3869, 0.7526], ["O", 0.5287, 0.1694, 0.6237], ["O", 0.9903, 0.5493, 0.2029], ["O", 0.8405, 0.5707, 0.5893], ["B", 0.2105, 0.4602, 0.281], ["O", 0.0251, 0.7713, 0.1884], ["O", 0.6901, 0.2201, 0.0139], ["B", 0.4174, 0.1448, 0.6362], ["Ti", 0.7075, 0.8863, 0.3928], ["B", 0.3797, 0.3583, 0.9516], ["B", 0.4737, 0.8492, 0.0703], ["O", 0.7159, 0.0294, 0.9888], ["Ti", 0.0071, 0.2399, 0.098], ["O", 0.1998, 0.1702, 0.9025], ["B", 0.6489, 0.115, 0.0073], ["B", 0.7046, 0.0909, 0.3003], ["O", 0.8095, 0.5003, 0.2416], ["B", 0.3261, 0.3209, 0.5913], ["B", 0.2756, 0.8105, 0.0675], ["B", 0.4635, 0.046, 0.0417], ["O", 0.7386, 0.7561, 0.6941], ["B", 0.7582, 0.4934, 0.0183], ["O", 0.0406, 0.1709, 0.242], ["Ti", 0.6065, 0.37, 0.0386], ["Ti", 0.2141, 0.0424, 0.9747], ["B", 0.3593, 0.7618, 0.4415], ["O", 0.3357, 0.2227, 0.6416], ["B", 0.5031, 0.3732, 0.7978], ["O", 0.401, 0.3827, 0.8422], ["O", 0.8389, 0.8513, 0.3288], ["O", 0.5185, 0.3341, 0.3582], ["O", 0.39, 0.8666, 0.4475], ["O", 0.3734, 0.2089, 0.2398], ["O", 0.5949, 0.3708, 0.8622], ["O", 0.7005, 0.0321, 0.396], ["O", 0.3558, 0.0594, 0.0185], ["N", 0.0982, 0.4128, 0.7388], ["B", 0.2381, 0.9468, 0.2118], ["Ti", 0.5447, 0.6158, 0.1157], ["B", 0.1038, 0.9851, 0.6056], ["B", 0.7725, 0.1925, 0.6454], ["O", 0.3249, 0.884, 0.7309], ["O", 0.9531, 0.1072, 0.4416], ["Ti", 0.9175, 0.2039, 0.3375], ["B", 0.4532, 0.3836, 0.441], ["O", 0.0934, 0.3074, 0.0018], ["O", 0.5372, 0.1182, 0.0022], ["O", 0.1989, 0.9283, 0.8775], ["O", 0.2691, 0.7309, 0.3775], ["N", 0.4795, 0.4924, 0.4778], ["O", 0.7971, 0.8805, 0.8917], ["B", 0.9241, 0.6123, 0.9757], ["O", 0.3226, 0.9018, 0.2678], ["O", 0.632, 0.0669, 0.2142], ["O", 0.3982, 0.04, 0.6566], ["O", 0.727, 0.509, 0.7335], ["Ti", 0.9144, 0.8761, 0.2018], ["B", 0.7383, 0.8159, 0.5993], ["B", 0.3088, 0.9753, 0.6664], ["Ti", 0.9829, 0.4346, 0.3274], ["O", 0.2717, 0.4084, 0.6345], ["O", 0.4586, 0.3576, 0.0315], ["O", 0.7854, 0.6144, 0.4042], ["O", 0.3727, 0.3235, 0.4836], ["B", 0.579, 0.2603, 0.6607], ["O", 0.3034, 0.5922, 0.9175], ["O", 0.2167, 0.9047, 0.1043], ["B", 0.5929, 0.771, 0.2091], ["N", 0.2364, 0.7051, 0.0791], ["B", 0.1908, 0.2701, 0.9553], ["N", 0.6464, 0.5227, 0.035], ["O", 0.9517, 0.8263, 0.7135], ["B", 0.3695, 0.9413, 0.3665], ["O", 0.9636, 0.5445, 0.4359], ["O", 0.8972, 0.3601, 0.7685], ["O", 0.6199, 0.3648, 0.1938], ["N", 0.5504, 0.7637, 0.0941], ["O", 0.514, 0.3519, 0.6848], ["B", 0.2501, 0.6339, 0.8251], ["N", 0.8468, 0.1254, 0.6131], ["B", 0.9283, 0.0751, 0.547], ["O", 0.1275, 0.4081, 0.3299], ["B", 0.3405, 0.3107, 0.2377], ["B", 0.5848, 0.9667, 0.196], ["N", 0.6127, 0.8736, 0.2625], ["N", 0.5048, 0.9564, 0.1067], ["B", 0.7372, 0.5494, 0.6266], ["O", 0.6446, 0.5553, 0.5647], ["O", 0.4215, 0.684, 0.4928], ["N", 0.8536, 0.5562, 0.0519], ["O", 0.6014, 0.6684, 0.2534], ["O", 0.4026, 0.5894, 0.0858], ["O", 0.8839, 0.2099, 0.0154], ["O", 0.8242, 0.8855, 0.5767], ["O", 0.0991, 0.093, 0.0769], ["O", 0.8828, 0.6508, 0.8772], ["N", 0.9917, 0.9809, 0.5921], ["B", 0.3863, 0.1321, 0.3139], ["B", 0.8858, 0.5388, 0.1647], ["O", 0.377, 0.8257, 0.0174], ["B", 0.3157, 0.6283, 0.0257], ["B", 0.2508, 0.6238, 0.3644], ["B", 0.3987, 0.5762, 0.4768], ["O", 0.1945, 0.5782, 0.2745], ["B", 0.6006, 0.389, 0.3037], ["O", 0.277, 0.3329, 0.9801]]}, "run_times": ["r²SCAN and HSE06 on the channel's crystal in our DFT code (4 atoms): 11 s on 16 vCPUs (Intel Xeon).", "melt, quench and vibrations of the glass with PET-MAD, 6 runs (135 atoms): 2,912 to 3,465 s each on 4 vCPUs (AMD EPYC).", "r²SCAN relaxation of the glass in our DFT code, 6 runs (135 atoms): 243 to 1,146 s each on 16 vCPUs (AMD EPYC, Intel Xeon).", "levels of the glass in our DFT code, once with HSE06 and twice with dielectric-dependent PBE0, 6 runs (135 atoms): 278 to 754 s each on 16 vCPUs (AMD EPYC, Intel Xeon).", "melt and quench of the insulator on the channel with PET-MAD, 10 runs (311 atoms): 881 to 1,618 s each on 16 vCPUs (AMD EPYC, Intel Xeon).", "r²SCAN relaxation of the stack in our DFT code, 10 runs (401 atoms): 342 to 1,033 s each on 16 vCPUs (AMD EPYC, Intel Xeon)."]}